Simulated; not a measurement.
{"formula": "Rb2Ac2HfSe6", "space_group": "C2/m", "property": "electric field gradients and quadrupole couplings", "method": {"name": "r²SCAN+rVV10", "program": "dft", "known_error": "In our tests on 74 crystals, 83 quadrupole couplings of various elements lay typically 10% from the measured ones, and within 25% four times in five, though small ones can be far off."}, "notes": ["The gradients are for atoms at rest. Vzz is the tensor's principal value of largest size. A coupling is the size of eQVzz/h, for the isotope's tabulated quadrupole moment Q (Stone, IAEA, INDC(NDS)-0833, 2021). A site's number counts its element's sites in the structure's order.", "Spin–orbit coupling is left out, which can move the gradients at and beside Hf. In our tests it moved some heavy elements' by next to nothing, and Bi's in Bi₂Se₃ by over half.", "We haven't compared a gradient at Ac with measurement, so the known error doesn't cover it.", "The remaining notes are on the crystal's structure and ground state.", "The gap in r²SCAN+rVV10 is typically 20 to 30% too narrow, by our tests.", "With spin–orbit coupling a gap in r²SCAN+rVV10 is usually too narrow, so it needn't be nearer the real one than the gap without."], "structure": {"cell": {"a": 7.59, "b": 12.866, "c": 8.384, "beta": 108.08}, "sites": [["Rb", "4g", 0, 0.1743, 0], ["Ac", "4h", 0, 0.3342, 0.5], ["Hf", "2c", 0, 0, 0.5], ["Se", "4i", 0.2221, 0, 0.3028], ["Se", "8j", 0.2173, 0.1483, 0.6985]], "relaxed_in": "r²SCAN+rVV10", "starting_structure": "a calculated one from the Alexandria database"}, "values": {"sites": {"Rb": {"Vzz_1e21_V_per_m2": -3.55, "asymmetry": 0.33, "Vzz_axis": "at 50° to its shortest bond (to Se)", "isotope": "87Rb", "quadrupole_coupling_size_MHz": 11.5, "highest_NQR_line_MHz": 5.83}, "Ac": {"Vzz_1e21_V_per_m2": 13.9, "asymmetry": 0.1}, "Hf": {"Vzz_1e21_V_per_m2": -3.52, "asymmetry": 0.65, "isotope": "177Hf", "quadrupole_coupling_size_MHz": 287, "highest_NQR_line_MHz": 58.8}, "Se1": {"Vzz_1e21_V_per_m2": 5.03, "asymmetry": 0.15}, "Se2": {"Vzz_1e21_V_per_m2": 6.47, "asymmetry": 0.16}}}, "ground_state": {"method": "r²SCAN+rVV10", "program": "dft", "energy_above_hull_meV_per_atom": 65, "magnetic_order": "none"}, "run_times": {"this_property": ["r²SCAN+rVV10 single point with electric field gradients (11 atoms, 100 k-points): 33 s on 16 vCPUs (Intel Xeon)."]}}